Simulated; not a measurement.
{"formula": "Li2HfF6", "space_group": "P-31m", "property": "point defect", "of": {"defect": "S on F's site"}, "method": {"name": "r²SCAN supercell at one k-point, searched from several starting structures in PBEsol, corrected for its size, and set against HSE06's band edges", "program": "VASP 6.6.1, with our DFT code for the band edges and the permittivity, and pydefect 0.10.1 for the correction", "known_error": "Twenty-four acceptors' levels were 0.26 eV from measured ones on average, and mostly too deep; formation energies were 0.5 eV off for Schottky and Frenkel pairs, nearly all in halides, and a like calculation of neutral oxygen vacancies was 0.8 eV off."}, "notes": ["Charges from +3 to −1 were calculated, in a supercell of 72 atoms whose images lie 9.9 Å apart. There, at one mean-value k-point, away from Γ, VASP relaxed 16 defect structures with PBEsol, and then, with r²SCAN, the best at each charge that the defect held. A relaxation stops, often at its first step in the second functional, once it is predicted to gain under 4 meV more in the first or 8 meV in the second, and that gain is counted. One that runs out of steps may have up to 50 meV left. The size correction (after Kumagai and Oba) uses a static permittivity of 7.9 to 9.8 by axis.", "The remaining notes are on the crystal's structure and ground state.", "The gap of a halide in r²SCAN is typically 25 to 35% too narrow, by our tests."], "caution": "Some of these results are doubtful; see the notes after them.", "values": {"host_band_gap_eV": 9.9, "stable_charges": [3, 2, 1, 0, -1], "further_charges_may_be_stable": true, "transition_levels": [{"charges": "+3/+2", "above_valence_band_eV": 2.85, "below_conduction_band_eV": 7.06}, {"charges": "+2/+1", "above_valence_band_eV": 3.21, "below_conduction_band_eV": 6.69}, {"charges": "+1/0", "above_valence_band_eV": 4.08, "below_conduction_band_eV": 5.83}, {"charges": "0/-1", "above_valence_band_eV": 5.21, "below_conduction_band_eV": 4.69}], "formation_energy_with_fermi_level_at_valence_band_top_eV": {"+3": -7.17, "+2": -4.33, "+1": -1.12, "0": 2.96, "-1": 8.17}, "formation_energy_with_fermi_level_in_mid_gap_eV": 2.96, "growth_for_these_energies": {"favours_the_defect": "most", "chemical_potentials_from_elements_at_0_K_eV": {"S": 0.0, "F": -3.79}, "in_equilibrium_with": ["elemental S", "solid Li₄HfF₈ (structure by analogy)", "solid HfS₃ from the Materials Project"]}, "unpaired_electrons": {"+3": 0, "+2": 1, "+1": 0, "0": 1, "-1": 0}, "capture_of_a_carrier": {"charge_before": -1, "captures": "hole", "zero_phonon_line_eV": 5.21, "relaxation_energy_eV": 1.59, "mean_phonon_energy_meV": 51, "huang_rhys_factor": 30.9, "classical_barrier_to_nonradiative_capture_eV": 2.07, "emission_peak_if_radiative_eV": 3.63, "emission_width_at_300_K_eV": 0.77}}, "structure": {"cell": {"a": 4.942, "c": 4.62}, "sites": [["Li", "2c", "1/3", "2/3", 0], ["Hf", "1b", 0, 0, 0.5], ["F", "6k", 0.3293, 0, 0.2442]], "relaxed_in": "r²SCAN", "starting_structure": "a measured one from the Crystallography Open Database"}, "ground_state": {"method": "r²SCAN", "program": "our DFT code", "energy_above_hull_meV_per_atom": 0, "magnetic_order": "none"}, "notes_on_the_results": {"notes": ["Aligned by the mean electrostatic potential, HSE06's valence-band top lies 1.06 eV below r²SCAN's, and its conduction-band bottom 0.59 eV above r²SCAN's, whose gap is 8.25 eV with the supercell's settings. These values leave out spin–orbit coupling, which narrows the ground state's gap by 0.08 eV. Unless it is said below, a deep level stays put while those edges move, so its depth changes by that edge's shift.", "At a charge of −1, it has 2 Li at 2.31 Å, 2 Hf at 2.34 to 2.65 Å and 3 F at 2.77 Å, where F had 2 Li at 2.00 Å, 1 Hf at 2.01 Å and 3 F at 2.87 to 2.90 Å, and lies 0.6 Å off the site. At a charge of 0, with one unpaired electron and 80% of the atoms' spin on one S, it has 2 Li at 2.40 Å, 2 Hf at 2.48 to 2.87 Å and 6 F at 2.75 to 2.92 Å, where F had 2 Li at 2.00 Å, 1 Hf at 2.01 Å and 6 F at 2.87 to 2.90 Å, and lies 0.5 Å off the site. At a charge of +1, it has 1 F at 1.76 Å, where F had 2 Li at 2.00 Å and 1 Hf at 2.01 Å (of which 2 Li are now 2.37 Å away and 1 Hf is now 2.50 Å away), and lies 0.4 Å off the site, and one F atom has moved 0.7 Å towards the defect's site. At a charge of +2, with one unpaired electron and 74% of the atoms' spin on one S, it has 1 F at 1.64 Å, where F had 2 Li at 2.00 Å and 1 Hf at 2.01 Å (of which 2 Li are now 2.51 Å away and 1 Hf is now 2.63 Å away), and lies 0.4 Å off the site, and one F atom has moved 0.8 Å towards the defect's site. At a charge of +3, it has 2 F at 1.61 Å, where F had 2 Li at 2.00 Å and 1 Hf at 2.01 Å (of which 2 Li are now 2.42 to 2.99 Å away and 1 Hf is now 2.98 Å away), and lies 1.2 Å off the site, and one Li atom has moved 1.4 Å away from the defect's site.", "At a charge of −1 the defect can capture a hole from the valence-band top, which frees 5.21 eV. The atoms then move, by 3.6 amu^½ Å in mass-weighted distance, and give 1.59 eV to phonons, so the emission peaks at 3.63 eV. Of that relaxation, 0.70 eV is the correction for the cell's size, mostly for the ions' polarisation beyond it. The motion and its forces are only those within the cell. By the forces that set off that motion, the phonons' mean energy is 51 meV, and so the Huang–Rhys factor is 31. That makes the band 0.67 eV wide at half its height in the cold, and 0.77 eV at 300 K. The two states' parabolas cross 2.1 eV up, which is the classical barrier to capture without light. Any error in HSE06's gap passes into these energies. Stiff modes rule the phonons' mean energy, so the Huang–Rhys factor is a lower bound. The hole is taken from its band's edge, though by this method it first traps itself in this crystal, by 2.02 eV, which would lower the zero-phonon line by as much. In our tests in GaN, this method's emission peaks were 0.15 to 0.9 eV too low.", "F₂ is taken as no richer than at 1000 K and 1 bar, and all else is at 0 K. With the Fermi level less than 2.39 eV above the valence-band top, or less than 1.73 eV below the conduction-band bottom, its energy is below zero, so it would form until it had pushed the Fermi level back.", "The size correction reaches 2.6 eV, so the energy at a charge of +3 is less sure. No charge more positive than +3 was calculated, though it may reach one, so a level may be missing, and the formation energy too high. Only the nearest neighbours are listed, so longer bonds may be left out. HSE06 often makes so wide a gap too narrow, by a few tenths of an eV or, in the widest, by over 2 eV, so levels may lie further from one edge or both than is given, and one just inside the true gap may be missed. The edges' error also passes into the formation energies of charged states, and of those with a shallow or localised carrier.", "The remaining notes are on the crystal's structure and ground state.", "Learned potentials relaxed some other structures of this formula and put them higher, and DFT didn't calculate them, so one may still be lower."]}, "run_times": {"this_property": ["Our DFT code, r²SCAN single point (9 atoms, 5×5×5 k-mesh): 7 s on 4 vCPUs (Intel Xeon).", "Our DFT code, HSE06 single point with band energies (9 atoms, 4×4×4 k-mesh, bands at 2 k-points): 8 s on 16 vCPUs (AMD EPYC).", "Our DFT code, r²SCAN single point with band energies (9 atoms, 252 k-points, bands at 4 k-points): 10 s on 4 vCPUs (Intel Xeon).", "Our DFT code, r²SCAN DFPT Γ-point phonons, permittivity and Born charges with their ground state (9 atoms, 5×5×5 k-mesh, further k-points of its own for the field's response): 13 s on 16 vCPUs (Intel Xeon).", "pydefect, finite-size charge corrections, 18 runs: 2 to 3 s each on 4 vCPUs, summing to 42 s.", "Its runs, timed or not, include those on the perfect crystal, and any on an element, but not those behind its hull of competing phases."]}}